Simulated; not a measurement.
{"formula": "HfSnO4", "space_group": "Cmmm", "property": "point defect", "of": {"defect": "Al on Sn's site"}, "method": {"name": "HSE06 supercell at one k-point, with the atoms held where r²SCAN left them after a search in PBEsol, and corrected for its size", "program": "VASP 6.6.1, with our DFT code for the band gap and the permittivities, and pydefect 0.10.1 for the correction", "known_error": "Only two deep acceptors' levels were checked, which were 0.06 and 0.13 eV deeper than measured; it binds localised holes less deeply than our study in r²SCAN, by up to 2 eV in the widest gaps."}, "notes": ["Charges from +3 to −1 were calculated, in a supercell of 72 atoms whose images lie 9.6 Å apart. There, at one mean-value k-point, away from Γ, VASP relaxed 16 defect structures with PBEsol, and then, with r²SCAN, the best at each charge that the defect held. A relaxation stops, often at its first step in the second functional, once it is predicted to gain under 4 meV more in the first or 8 meV in the second, and that gain is counted. One that runs out of steps may have up to 50 meV left. The size correction (after Kumagai and Oba) uses a static permittivity of 14.2 to 17.7 by axis.", "VASP then ran HSE06 on three of the defect's structures and on the perfect cell, with the atoms held. Those are the states that were stable in r²SCAN or might become so, and the hybrid hasn't tested any other charge. The valence-band top is the perfect cell's highest level, moved by r²SCAN's step from its k-point to the true top, and the gap of 4.1 eV is HSE06's by our DFT code. These values leave out spin–orbit coupling, which hardly changes the ground state's gap.", "This Al has no valence electron left to give once the defect's charge is −1, so at +1 the further holes are on the host's atoms. Only the nearest neighbours are listed, so longer bonds may be left out.", "The remaining notes are on the crystal's structure and ground state.", "The gap in r²SCAN is typically 20 to 30% too narrow, by our tests."], "caution": "Some of these results are doubtful; see the notes after them.", "structure": {"cell": {"a": 6.779, "b": 6.831, "c": 3.201}, "sites": [["Hf", "2a", 0, 0, 0], ["Sn", "2c", 0.5, 0, 0.5], ["O", "4h", 0.1957, 0, 0.5], ["O", "4i", 0, 0.3062, 0]], "relaxed_in": "r²SCAN", "starting_structure": "a calculated one, made by putting other elements into a structure from the Materials Project or the Crystallography Open Database and relaxing it with the learned potential PET-OMat"}, "values": {"host_band_gap_eV": 4.12, "stable_charges": [1, 0, -1], "further_charges_may_be_stable": true, "transition_levels": [{"charges": "+1/0", "above_valence_band_eV": 0.56, "below_conduction_band_eV": 3.56}, {"charges": "0/-1", "above_valence_band_eV": 0.61, "below_conduction_band_eV": 3.51}]}, "ground_state": {"method": "r²SCAN", "program": "our DFT code", "energy_above_hull_meV_per_atom": 26, "magnetic_order": "none"}, "notes_on_the_results": {"notes": ["As the Fermi level rises through the gap, the defect's charge goes from +1 to 0, then −1. (+1/0) lies 0.56 eV above the valence-band top and 3.56 eV below the conduction-band bottom. (0/−1) lies 0.61 eV above the valence-band top and 3.51 eV below the conduction-band bottom.", "Counting from the valence-band top, the study from r²SCAN's energies, in the same gap, has (0/−1) at 0.97 eV. That study's energy at a charge of 0 isn't plain r²SCAN's, whose self-interaction tends to spread a carrier. The trapped hole's energy is taken from its orbital, as calculated in the same structure without that carrier.", "At a charge of −1, it has 6 O at 1.97 to 2.01 Å, where Sn had 6 O at 2.07 Å. At a charge of 0, with one unpaired electron and 78% of the atoms' spin on one O, it has 6 O at 1.90 to 2.03 Å, where Sn had 6 O at 2.07 Å. At a charge of +1, it has 6 O at 1.83 to 2.05 Å, where Sn had 6 O at 2.07 Å, and lies 0.3 Å off the site, and one O atom has moved 1.0 Å off its site, and two O have formed a bond of 1.52 Å.", "At a charge of +1, HSE06 leaves a force of 0.9 eV/Å, net of any in the perfect cell, on an atom, so that state might gain up to some tenths of an eV by relaxing. With self-interaction taken out, the study in r²SCAN traps a hole 0.97 eV from the valence-band top, at a charge of 0. Methods can differ by half an eV or more on such a carrier, even on one structure.", "No starting structure put a second hole into the first one's distortion, so a state with two may lie lower than any here, which would deepen its level or add one.", "The charge 0 is stable by only 0.02 eV, which is within this method's error, so it may not be stable at all. In the study in r²SCAN, the last hole at a charge of +1 is bound hardly more deeply, if at all, than one that traps itself in the perfect crystal, which gains 0.29 eV with its self-interaction avoided. So it may belong or pass to the host, and that charge may not be stable. HSE06 often makes so wide a gap too narrow, by a few tenths of an eV or, in the widest, by over 2 eV, so levels may lie further from one edge or both than is given, and one just inside the true gap may be missed."]}, "run_times": {"this_property": ["Our DFT code, r²SCAN single point (6 atoms, 128 k-points): 15 s on 4 vCPUs (AMD EPYC 7R43).", "Our DFT code, HSE06 single point (6 atoms, 64 k-points): 5 s on 16 vCPUs (AMD EPYC).", "Our DFT code, r²SCAN single point with band energies (6 atoms, 250 k-points, bands at 4 k-points): 7 s on 4 vCPUs (Intel Xeon Platinum 8488C).", "Our DFT code, r²SCAN DFPT Γ-point phonons, permittivity and Born charges with their ground state (6 atoms, 128 k-points, further k-points of its own for the field's response): 26 s on 4 vCPUs (Intel Xeon 6975P-C).", "pydefect, finite-size charge corrections, 25 runs: 2 to 4 s each on 4 vCPUs, summing to 62 s.", "Its runs, timed or not, include those on the perfect crystal, and the semilocal search for the defect's structures."]}}